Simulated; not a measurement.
{"formula": "BiSb4S8", "space_group": "F-43m", "property": "Bader charges", "method": {"name": "r²SCAN+rVV10, with Bader's analysis of the density", "program": "our DFT code", "known_error": "In our tests on over 100 crystals, our DFT code's and VASP's mean charges of an element differed by 0.01 e in the median, and by about 0.3 e at most, in perchlorates, where our DFT code's match a calculation with all the electrons."}, "notes": ["Sites are numbered by element in the order of the structure's list, and are given only where an element's atoms differ by 0.05 e or more.", "A Bader charge is not an oxidation state: in a salt it's usually smaller, and in an alloy it also counts how the atoms share the space.", "Our own script averages the atoms' charges, and gives any maximum of the density on a bond between two like atoms of a non-metal or metalloid to those atoms.", "Electrons between the atoms, as in an electride, count as an atom's unless the density has a maximum there.", "The values leave out spin–orbit coupling."], "values": {"mean_charges_e": {"Bi": 1.32, "Sb": 1.33, "S": -0.83}, "charges_of_unlike_sites_e": {"S1": -0.86, "S2": -0.8}, "mean_basin_volumes_Å3": {"Bi": 28.0, "Sb": 20.0, "S": 31.7}}, "structure": {"cell": {"a": 11.334}, "sites": [["Bi", "4a", 0, 0, 0], ["Sb", "16e", 0.3826, 0.3826, 0.3826], ["S", "16e", 0.1335, 0.1335, 0.1335], ["S", "16e", 0.6159, 0.6159, 0.6159]], "relaxed_in": "r²SCAN+rVV10", "starting_structure": "a calculated one from the Alexandria database"}, "ground_state": {"method": "r²SCAN+rVV10", "program": "our DFT code", "energy_above_hull_meV_per_atom": 155, "magnetic_order": "none"}, "notes_on_the_results": {"notes": ["The remaining notes are on the crystal's structure and ground state.", "The ground state's Fermi level lies about 0.1 eV below a gap of about 1.5 eV, with 1 hole between them for every 13 atoms."]}, "run_times": {"this_property": ["Our DFT code, r²SCAN+rVV10 single point with Bader charges (13 atoms, 6×6×6 k-mesh): 33 s on 4 vCPUs (AMD EPYC)."]}}